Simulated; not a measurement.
{"formula": "NH4CdPO4·H2O", "space_group": "Pnma", "property": "large polarons", "method": {"name": "r²SCAN+rVV10, by Fröhlich's model and Feynman's solution of it, from the band masses, the Born charges and the vibrations at Γ, with the response to a field in r²SCAN", "program": "dft", "known_error": "In our tests on six simple semiconductors and halides, the electrons' coupling lay within 20% of the value that follows from measurements in five (listed by Devreese, arXiv:cond-mat/0004497) and was half of it in CuCl (whose measured phonon we took from memory), and holes, edges of d or f bands and compounds of Pb, Bi or Po weren't tested."}, "notes": ["The remaining notes are on the crystal's structure and ground state.", "The gap in r²SCAN+rVV10 is typically 20 to 30% too narrow, by our tests."], "caution": "Some of these results are doubtful; see the notes after them.", "values": {"electron_frohlich_coupling": null, "electron_polaron_binding_meV": null, "electron_polaron_mass_m_e": null, "hole_frohlich_coupling": null, "hole_polaron_binding_meV": null, "hole_polaron_mass_m_e": null, "mean_longitudinal_polar_phonon_meV": null}, "structure": {"cell": {"a": 17.821, "b": 5.782, "c": 4.915}, "sites": [["N", "4c", 0.0131, 0.25, 0.247], ["H", "4c", 0.4816, 0.25, 0.0735], ["H", "4c", 0.4791, 0.25, 0.4261], ["H", "8d", 0.0456, 0.1034, 0.2451], ["H", "8d", 0.1479, 0.1161, 0.8212], ["Cd", "4c", 0.235, 0.25, 0.3682], ["P", "4c", 0.3547, 0.25, 0.79], ["O", "4c", 0.1412, 0.25, 0.7015], ["O", "4c", 0.335, 0.25, 0.0905], ["O", "4c", 0.4404, 0.25, 0.7521], ["O", "8d", 0.1796, 0.5356, 0.141]], "relaxed_in": "r²SCAN+rVV10", "starting_structure": "a calculated one from the Materials Project"}, "ground_state": {"method": "r²SCAN+rVV10", "program": "dft", "energy_above_hull_meV_per_atom": 0, "magnetic_order": "none"}, "notes_on_the_results": {"notes": ["A vibration at Γ is imaginary, at 137i cm⁻¹, so the crystal would distort. That vibration's kinetic energy is 38% H, 35% O and 25% N. The model can't be solved with that vibration. ε∞, which doesn't depend on the vibrations, is 2.65."]}, "run_times": {"this_property": ["r²SCAN+rVV10 finite-difference Γ-point phonons with their ground state (56 atoms, 18 k-points): 8.7 min on 16 vCPUs (Intel Xeon).", "r²SCAN DFPT permittivity and Born charges with their ground state (56 atoms, 18 k-points, further k-points of its own for the field's response): 62 s on 16 vCPUs (Intel Xeon).", "r²SCAN+rVV10 single point with band energies, 3 runs (56 atoms, 18 k-points): from 10 s (bands at 1 k-point) to 42 s (bands at 56 k-points) on 16 vCPUs (Intel Xeon), summing to 93 s.", "Together these used 3.0 vCPU-hours."]}}